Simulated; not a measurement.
{"formula": "Y2Sc3Pt2", "space_group": "C2/m", "property": "orbital make-up of the electronic states", "method": {"name": "r²SCAN, with Löwdin's projections of the states", "program": "our DFT code", "known_error": "In our tests on 61 crystals, our DFT code and VASP agreed within 0.05 eV on a centre and 1 point on a share nine times in ten, but another choice of orbitals often changes a share by 10 to 60% of itself, and typically moves a centre by 0.1 eV, or by 0.3 for an early metal's d and 0.7 for a metal's p."}, "notes": ["Our DFT code projects the states on free atoms' orbitals, made orthogonal by Löwdin's method, and our own script averages over energy, so counts and shares are approximate.", "A shell's centre is the mean energy of the middle 80% of its filled states, over all its element's atoms, and its marks are the means around their 10% and 90% points. Its count includes its share of the bonds, so a formally empty shell has one too.", "Energies are from the Fermi level, and states are counted down to −12 eV, or −17 for Y 4d and Sc 3d. A shell may have gaps between its marks, so its centre is a mean and needn't be a level. Weight in a distant band can pull a mark far out, and the centre too.", "Densities of states are of both spins, and are converged to about 5%, except beside narrow peaks and in dips. Those at the Fermi level are averaged over about 0.1 eV, so beside a steep edge they take in its tail.", "The rest of the states lies in shells that aren't named, such as most elements' outer s, or in no orbital, as between the atoms. Most metals' empty p shells aren't projected on, so their neighbours' counts and shares take in part of that weight.", "The d shells of Y and Sc are wide enough to take in part of the neighbours' states, so their weight in the filled states and at the Fermi level can be too high.", "These states are calculated without spin–orbit coupling, which would split Pt 5d.", "The remaining notes are on the crystal's structure and ground state.", "r²SCAN can give a metal moments that are too large, or that the real one lacks, and can choose the wrong order."], "caution": "The crystal's structure or ground state is in some doubt; see the notes after the results.", "structure": {"cell": {"a": 11.74, "b": 3.683, "c": 8.542, "beta": 116.93}, "sites": [["Y", "4i", 0.3486, 0, 0.2003], ["Sc", "2a", 0, 0, 0], ["Sc", "4i", 0.1212, 0, 0.4374], ["Pt", "4i", 0.3362, 0, 0.7655]], "relaxed_in": "r²SCAN", "starting_structure": "a calculated one from the Alexandria database"}, "values": {"filled_shells": {"Y 4d": {"electrons_per_atom": 2.1, "centre_eV": -1.58, "lower_mark_eV": -4.2, "upper_mark_eV": -0.2}, "Sc 3d": {"electrons_per_atom": 1.8, "centre_eV": -1.8, "lower_mark_eV": -4.3, "upper_mark_eV": -0.2}, "Pt 5d": {"electrons_per_atom": 9.0, "centre_eV": -3.88, "lower_mark_eV": -4.4, "upper_mark_eV": -3.2}}, "states_at_the_fermi_level_per_eV_per_atom": 1.0, "mean_states_per_eV_per_atom_in_ranges_from_the_fermi_level": {"−1.5 to 0 eV": 0.7, "−0.3 to 0 eV": 1.06, "0 to 0.3 eV": 0.93, "0 to 1.5 eV": 1.12}, "shares_at_the_fermi_level_percent": {"Sc 3d": 39, "Y 4d": 38, "Pt 5d": 4, "the rest": 20}, "states_at_the_fermi_level_per_eV_per_atom_of_its_element": {"Y 4d": 1.32, "Sc 3d": 0.91, "Pt 5d": 0.13}}, "ground_state": {"method": "r²SCAN", "program": "our DFT code", "energy_above_hull_meV_per_atom": 61, "magnetic_order": "ferromagnetic", "kind_of_order_is_decided_in_this_method": false}, "notes_on_the_results": {"notes": ["Within 1.5 eV of the Fermi level the density of states, per eV and atom and averaged over about 0.1 eV, is highest (1.32) at +1.45 eV. Within 1.5 eV of the Fermi level it is lowest (0.42) at −1.45 eV.", "The remaining notes are on the crystal's structure and ground state.", "The magnetic order is undecided, since the lowest states are too close to rank with confidence."]}, "run_times": {"this_property": ["Our DFT code, r²SCAN single point with density of states (7 atoms, 11×11×11 k-mesh, 20×20×20 k-mesh for the density of states, spin-polarised): 4.3 min on 16 vCPUs (AMD EPYC)."]}}